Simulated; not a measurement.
{"formula": "PdSbTe", "space_group": "P2_13", "property": "Bader charges", "method": {"name": "r²SCAN, with Bader's analysis of the density", "program": "our DFT code", "known_error": "In our tests on over 100 crystals, our DFT code's and VASP's mean charges of an element differed by 0.01 e in the median, and by about 0.3 e at most, in perchlorates, where our DFT code's match a calculation with all the electrons."}, "notes": ["A Bader charge is not an oxidation state: in a salt it's usually smaller, and in an alloy it also counts how the atoms share the space.", "Our own script averages the atoms' charges, and gives any maximum of the density on a bond between two like atoms of a non-metal or metalloid to those atoms.", "Electrons between the atoms, as in an electride, count as an atom's unless the density has a maximum there.", "The values leave out spin–orbit coupling."], "structure": {"cell": {"a": 6.61}, "sites": [["Pd", "4a", 0.2453, 0.2453, 0.2453], ["Sb", "4a", 0.6239, 0.6239, 0.6239], ["Te", "4a", 0.8753, 0.8753, 0.8753]], "relaxed_in": "r²SCAN", "starting_structure": "a measured one from the Crystallography Open Database"}, "values": {"mean_charges_e": {"Pd": -0.33, "Sb": 0.47, "Te": -0.14}, "mean_basin_volumes_Å3": {"Pd": 19.4, "Sb": 24.5, "Te": 28.3}}, "ground_state": {"method": "r²SCAN", "program": "our DFT code", "energy_above_hull_meV_per_atom": 0, "magnetic_order": "none"}, "run_times": {"this_property": ["Our DFT code, r²SCAN single point with Bader charges (12 atoms, 432 k-points): 40 s on 4 vCPUs (AMD EPYC)."]}}